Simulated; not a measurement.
{"formula": "Np(SO4)2", "space_group": "C2/m", "property": "magnetic ground state among collinear orders", "method": {"name": "r²SCAN", "program": "dft", "known_error": "On compounds of Ce, Yb and the actinides in our tests, it told rightly whether a magnet has a net moment or is an antiferromagnet in 29 of 41, and gave moments to 30 of 43 that have no magnetic order."}, "notes": ["The moments are spins alone, and a site's is that within a sphere whose radius is about 0.4 of its atom's shortest bond.", "The values with spin–orbit coupling rest on a further run, with no atom moved and the spins started along c. All the others leave it out. A small change in an actinide's spin doesn't show that the coupling matters little.", "A partly filled 5f shell has several states in r²SCAN, and a calculation can end in one that is up to 0.1 eV per atom above the lowest, with another gap and another ranking of the magnetic orders.", "The moments on neptunium are the spins alone, without the orbital moment, which opposes the spin and is usually as large or larger. The real moments on neptunium, and their order, may be quite different, or they may vanish.", "r²SCAN puts the filled 5f levels of neptunium too high and the empty ones too low, so the real gap may be much wider than r²SCAN's, as it was by 1.5 to 2 eV in our tests of three dioxides."], "caution": "Some of these results are doubtful; see the notes after them.", "structure": {"cell": {"a": 9.561, "b": 5.167, "c": 5.602, "beta": 109.95}, "sites": [["Np", "2a", 0, 0, 0], ["S", "4i", 0.2023, 0, 0.6918], ["O", "4i", 0.1611, 0, 0.4117], ["O", "4i", 0.3643, 0, 0.8066], ["O", "8j", 0.1325, 0.2244, 0.7755]], "relaxed_in": "r²SCAN", "starting_structure": "a calculated one from the Open Quantum Materials Database"}, "values": {"magnetic_order": "ferromagnetic", "kind_of_order_is_decided_in_this_method": false, "net_moment_μB_per_formula_unit": 3.0, "magnetisation_T": 0.27, "site_moments_μB": {"Np": 2.7}, "with_spin_orbit": {"sizes_of_spin_moments_μB": {"Np": 2.57}, "net_spin_moment_μB_per_formula_unit": 2.88}, "without_it_on_the_same_k_points": {"sizes_of_spin_moments_μB": {"Np": 2.7}, "net_spin_moment_μB_per_formula_unit": 3.0}, "list_of_orders": [{"order": "parallel spins", "energy_meV_per_magnetic_atom": 0}, {"order": "spins opposed in none of the Np–Np pairs at 5.17 Å, all at 5.43 Å and none at 5.60 Å", "energy_meV_per_magnetic_atom": 0.2}, {"order": "spins opposed in none of the Np–Np pairs at 5.17 Å, all at 5.43 Å and all at 5.60 Å", "energy_meV_per_magnetic_atom": 0.3}, {"order": "spins opposed in all of the Np–Np pairs at 5.17 Å, half at 5.43 Å and all at 5.60 Å", "energy_meV_per_magnetic_atom": 0.5}]}, "ground_state": {"method": "r²SCAN", "program": "dft", "energy_above_hull_meV_per_atom": 0}, "notes_on_the_results": {"notes": ["By their coarse meshes of k-points, the list's energies can be several meV off.", "The lowest orders that were compared lie within 1 meV per magnetic atom of each other, so in this method the crystal would order only below about 10 K, if at all, unless other pairs of spins couple more strongly.", "The magnetic order is undecided, since the lowest states are too close to rank with confidence. One of them has opposed spins and no net moment, and the values are for another.", "This is the lowest state found from seven collinear starts. The list's distances and energies, per Np, are from rougher runs with fewer k-points, on the structure relaxed from parallel spins. With the full k-points, and relaxed only where that promised a gain, the best other state lies 0.3 meV per Np higher. In the rougher runs, an opposed order at +0.5 meV per Np has a gap in r²SCAN that is 0.20 eV wider than parallel spins'. The list leaves out further states, from +0.5 up."]}}